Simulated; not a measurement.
{"formula": "Sr2CuO2F2", "space_group": "I4/mmm", "property": "magnetic ground state among collinear orders", "method": {"name": "r²SCAN+U (U = 3 eV on Cu)", "program": "dft", "known_error": "It can choose the wrong order, or give one to a crystal that really has none, and on three antiferromagnets of divalent Cu in our tests, r²SCAN with a U made the strongest coupling 1.3 to 1.9 times the measured one. Its competing phases and elements may have used any of our builds. Put on one zero, their energies agreed within 0.13 meV per atom in nine of ten, but about one magnetic run in fifty ended in another state."}, "notes": ["The moments are spins alone, and a site's is that within a sphere whose radius is about 0.4 of its atom's shortest bond.", "In our tests on ten oxides and oxychlorides of divalent Cu, the gap in r²SCAN with a U missed measured ones by 0.4 eV on average, and was from 1.0 too narrow to 0.4 too wide."], "caution": "Some of these results are doubtful; see the notes after them.", "structure": {"cell": {"a": 3.846, "c": 13.406}, "sites": [["Sr", "4e", 0, 0, 0.3735], ["Cu", "2a", 0, 0, 0], ["O", "4c", 0, 0.5, 0], ["F", "4e", 0, 0, 0.1892]], "relaxed_in": "r²SCAN+U (U = 3 eV on Cu)", "starting_structure": "a calculated one from the Open Quantum Materials Database"}, "values": {"magnetic_order": "antiferromagnetic", "kind_of_order_is_decided_in_this_method": true, "net_moment_μB_per_formula_unit": 0.0, "site_moments_μB": {"Cu": [0.58, -0.58]}, "list_of_orders": [{"order": "the ground state's order (spins opposed in all of the Cu–Cu pairs at 3.85 Å and half at 7.23 Å)", "energy_meV_per_magnetic_atom": -180}, {"order": "spins opposed in half of the Cu–Cu pairs at 3.85 Å and half at 7.23 Å", "energy_meV_per_magnetic_atom": -75}, {"order": "spins opposed in none of the Cu–Cu pairs at 3.85 Å and all at 7.23 Å", "energy_meV_per_magnetic_atom": 0.0}, {"order": "parallel spins (0.4 μB on Cu)", "energy_meV_per_magnetic_atom": 0}]}, "ground_state": {"method": "r²SCAN+U", "program": "dft", "energy_above_hull_meV_per_atom": 47}, "notes_on_the_results": {"notes": ["By their coarse meshes of k-points, the list's energies can be several meV off.", "Another structure of this formula, one from the Materials Project in space group I4/mmm too but with its atoms arranged differently, lies 27 meV per atom below the crystal.", "Spins are opposed in all of the Cu–Cu pairs at 3.85 Å and in none at 5.44 Å. The spins form alternating (110) layers, 2.7 Å apart. The pairs that O bridges at over 140° are Cu–O–Cu at 3.85 Å (180°), all opposed.", "This is the lowest state found from five collinear starts. The list's distances and energies, per Cu, are from rougher runs with fewer k-points, on the structure relaxed from parallel spins. With the full k-points, and relaxed only where that promised a gain, this state lies 182 meV per Cu below parallel spins. Relaxing this order promised next to no gain, so its structure is the one to which the parallel start relaxed. The list leaves out the state without moments, which lies at +23. In the list, the states at 0.0 and 0 are metals.", "The electrons with a U may settle in several states, and this is the lowest that a search found in this cell."]}}